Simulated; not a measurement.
{"formula": "Mn4AuAlC2", "space_group": "P-6m2", "property": "magnetocrystalline anisotropy and orbital moments", "method": {"name": "r²SCAN with spin–orbit coupling, in the projected form, by second variation, summed by tetrahedra", "program": "dft", "known_error": "On 20 ferromagnetic metals in our tests, given their measured structures and orders, it had the measured easy direction for 16 and the anisotropy constant within a factor of two for 10, but another order can reverse its sign. r²SCAN has no unique form for spins that can tilt. On 60 random magnets with small cells, in the DFT code but with smearing, older PAW data and coarser k-meshes, the spin–orbit part in its multicollinear form, which we trust less, differed from the projected form's by a median of 21%, and had the other sign for 6. In the projected form, second variation came within 10% of self-consistent runs for 56 of the 58 of those that had both."}, "notes": ["The anisotropy is for 0 K, and includes the dipolar energy. We haven't tested the orbital moments against measurements.", "The remaining notes are on the crystal's structure and ground state.", "r²SCAN can give a metal moments that are too large, or that the real one lacks, and can choose the wrong order."], "caution": "Some of these results are doubtful; see the notes after them.", "values": {"anisotropy_constant_MJ_per_m3": -1.4, "anisotropy_energy_meV_per_magnetic_atom": -0.21, "easy_plane_at_right_angles_to": "c", "direction_is_clear_of_the_k_point_error": true, "orbital_moments_μB": {"spins along c": {"Mn1": 0.017, "Mn2": 0.016}, "spins along a": {"Mn1": 0.013, "Mn2": -0.009}}}, "structure": {"cell": {"a": 2.907, "c": 12.906}, "sites": [["Mn", "2g", 0, 0, 0.3376], ["Mn", "2h", "1/3", "2/3", 0.1723], ["Au", "1a", 0, 0, 0], ["Al", "1d", "1/3", "2/3", 0.5], ["C", "2i", "2/3", "1/3", 0.2549]], "relaxed_in": "r²SCAN", "starting_structure": "a calculated one from the Open Quantum Materials Database"}, "ground_state": {"method": "r²SCAN", "program": "dft", "energy_above_hull_meV_per_atom": 76, "magnetic_order": "antiferromagnetic"}, "notes_on_the_results": {"notes": ["In the calculated order, spins are parallel out to 3.98 Å, and opposed in all of the Mn1–Mn1 pairs at 4.19 Å and in all of the Mn2–Mn2 pairs at 4.45 Å. An element's sites are numbered as they come in the structure. The real crystal's pattern can be another.", "Spin–orbit coupling is added to the collinear state by second variation. In r²SCAN the spin moments within atomic spheres are Mn1 ±2.38, Mn2 ±2.72, C ±0.29 μB.", "The spins lie in the plane at right angles to c. Along c they cost 0.207 meV per magnetic atom more, so K = −1.40 MJ/m³, to within about 0.05 from the k-points and how they are summed.", "In meV per magnetic atom, the energy along a less that along c is made of −0.063 from spin–orbit coupling in second variation with smearing, −0.013 from removing the smearing and −0.130 from the dipolar fields between the atoms (without a sample's shape). Half the change in each element's spin–orbit energy is Mn +0.170, Au −0.245, Al +0.002, C +0.000. That splits what two elements cause together equally between them, and would add up to the first part if second order were exact.", "Orbital moments are means over a site's atoms, projected on orthogonalised (Löwdin) atomic orbitals, in second variation, and positive where parallel to the atom's spin.", "The elements' parts nearly cancel, so second variation may be far off a self-consistent result.", "The dipolar part is summed over the spin density of the run without spin–orbit coupling. It leaves out each atom's field on itself, taking an atom to be all the points that lie nearest to it. With touching spheres as the atoms, it would be −0.127 meV per magnetic atom, in place of −0.130.", "In its projected form, r²SCAN sees the spin density only along the direction that is being tested, so a tilt of the spins away from that direction has no exchange field.", "The finest k-mesh has 13,689 points. The directions' energies are summed on it by tetrahedra, which have no smearing but converge more slowly with the k-mesh. The density, the spin and orbital moments and the elements' shares have a Gaussian smearing of 0.1 eV. The PAW data and the cutoff, of 528 eV, are the defaults of the DFT code."]}, "run_times": {"this_property": ["r²SCAN single point (8 atoms, 507 k-points, spin-polarised): 14 s on 4 vCPUs (Intel Xeon).", "NumPy and SciPy, dipolar sum over the spin density: 3 s on 4 vCPUs (Intel Xeon).", "r²SCAN single point with force-theorem magnetic anisotropy, continued from the converged state, 2 runs (8 atoms, 507 k-points, spin-polarised): 2.3 min (4,056-point k-mesh for the non-self-consistent bands) and 4.8 min (13,689-point k-mesh for the non-self-consistent bands) on 4 vCPUs (Intel Xeon).", "Together these used 29 vCPU-minutes."]}}